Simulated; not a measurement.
{"material": "Fm-3m Al(100) on Pm-3m NbO(100)", "family": "joints between two conductors", "design": {"substrate": "NbO", "film": "Al", "fit": 1}, "method": "One abrupt interface between two stoichiometric slabs in vacuum, at 0 K, with the film strained to the substrate. Indices are on the axes of each space group's standard setting. Each crystal was relaxed beforehand in r²SCAN+rVV10 in VASP. The learned potential PET-MAD ranked its faces and endings, and with D3 chose the arrangement, and but for magnetic metals and some other magnets set the film's thinning and inner displacements and each slab's far face, which DFT holds as they are. r²SCAN+rVV10 in our DFT code (PAW, 480 eV, dipole correction) relaxed up to 6 Å on each side of the interface, and the same atoms of each slab alone, for up to three pairs of endings. The values are those of the pair with the highest work of separation less the cost of its two cuts, which is the potential's less what the bare slabs gain in DFT.", "check_against_measurements": {"summary": "The works were compared with published values for 30 pairs. The 6 pairs of solid elements, whose values rest on estimated surface energies, were 0.27 J/m² off (root mean square), but the 24 of a metal on a carbide, nitride or boride, mostly measured as liquid drops and then raised by 28% (the median by which the solid metals' calculated surface energies exceed their liquids' measured surface tensions), were 1.3 J/m² too high on average, and their differences hardly beat predicting none (1.15 against 1.26 J/m²). The work functions of 41 faces, nearly all of elements, were 0.31 eV off, and 0.11 eV too low on average. Works between other compounds, and the distance, are unchecked. About a fifth of the library was added after this comparison: most of its magnets, ordered alloys and semimetals, every crystal of over 24 atoms, and those with Pr, Nd or a noble gas.", "properties": {"work of separation": {"bar": "missed, with an error in a change of 1.18 J/m², against a bar of 0.45 and 1.44 for predicting no change", "least_change_taken_as_resolved": "1.45 J/m²"}, "contact potential": {"bar": "missed, with an error in a change of 0.41 eV, against a bar of 0.30 and 0.82 for predicting no change", "least_change_taken_as_resolved": "0.45 eV"}}}, "warnings": ["Nothing tests how far the two crystals would react in time, or whether this interface could be grown. Other faces, endings or oxygen contents can give very different values."], "substrate": {"formula": "NbO", "space_group": "Pm-3m", "lattice_lengths_A": [4.208, 4.208, 4.208], "face": "(100)", "cells_in_the_ending": 1, "outer_planes_before_relaxing": "Nb₂O, NbO₂ at 2.1 Å", "on_the_relaxed_bare_face": "each element's outermost atom lies at a depth of 0.0 Å for O and 0.4 Å for Nb", "bare_work_function_eV": 3.38}, "film": {"formula": "Al", "space_group": "Fm-3m", "lattice_lengths_A": [3.978, 3.978, 3.978], "face": "(100)", "cells_in_the_ending": 1, "outer_planes_before_relaxing": "Al, Al at 2.0 Å", "note": "The lattice lengths are the unstrained crystal's, and the bare levels the strained film's.", "bare_work_function_eV": 4.37}, "fit": "9 cells of Al(100) on 4 of NbO(100), with [01-1] along [010], in 70.8 Å² and 126 atoms; the film is strained by −0.2% and −0.2% in the plane and +0.4% along its normal", "values": {"work_of_separation_J_per_m2": 2.95, "shortest_distance_across_A": 2.71, "contact_potential_eV": 0.99}, "standard_errors": {}, "definitions": {"work_of_separation_J_per_m2": "The energy to part the interface into two relaxed slabs, with the film still strained.", "shortest_distance_across_A": "The shortest distance between an atom of the substrate and one of the film.", "contact_potential_eV": "The film's work function less the substrate's, on the bare faces that join."}, "search": ["the learned potential PET-MAD, with D3's dispersion, relaxed 32 placings of 2 pairs of endings, and has a work of separation of 2.97 J/m² for this one", "NbO ends, before relaxing and in one cell of its face, in Nb₂O, NbO₂ at 2.1 Å"], "other_endings": [], "bonding": "shortest distance across 2.71 Å (Al–Nb, the film's atom first); contacts within 1.17 times their covalent radii and 0.7 Å of both atoms' shortest: Al–Nb 24.0 per nm² at 2.71–3.33 Å", "structure": {"cell_A": [[8.417, 0.0, 0.0], [0.0, 8.417, 0.0], [0.0, 0.0, 38.4]], "symbols": "Nb O O Nb Nb O Nb O O Nb Nb O Nb O O Nb Nb O Nb O O Nb Nb O Nb O O Nb Nb O Nb O O Nb Nb O Nb O O Nb Nb O Nb O O Nb Nb O Nb O O Nb Nb O Nb O O Nb Nb O Nb O O Nb Nb O Nb O O Nb Nb O Al Al Al Al Al Al Al Al Al Al Al Al Al Al Al Al Al Al Al Al Al Al Al Al Al Al Al Al Al Al Al Al Al Al Al Al Al Al Al Al Al Al Al Al Al Al Al Al Al Al Al Al Al Al", "substrate_atoms": 72, "positions_from_the_learned_potential_A": [[2.1, 2.12, 7.8], [2.1, 0.01, 7.67], [8.41, 2.11, 7.67], [8.41, 2.11, 9.69], [2.1, 8.41, 9.69], [8.41, 0.01, 9.86], [2.1, 2.11, 11.96], [2.09, 0.01, 11.89], [8.41, 2.11, 11.89], [8.31, 2.11, 14.05], [2.1, 8.33, 13.96], [8.41, 0.01, 14.02], [2.11, 2.11, 16.23], [2.1, 0.01, 16.04], [0.0, 2.11, 16.19], [0.29, 2.11, 18.43], [2.1, 8.32, 18.12], [0.01, 8.41, 18.04], [2.1, 6.32, 7.8], [2.1, 4.21, 7.67], [8.41, 6.32, 7.67], [8.41, 6.32, 9.69], [2.1, 4.2, 9.69], [8.41, 4.21, 9.86], [2.1, 6.32, 11.96], [2.09, 4.22, 11.89], [8.41, 6.32, 11.89], [0.08, 6.32, 13.96], [2.1, 4.29, 13.96], [8.41, 4.21, 14.02], [2.1, 6.32, 15.93], [2.1, 4.2, 16.04], [8.4, 6.31, 16.04], [0.09, 6.31, 18.12], [2.11, 4.3, 18.12], [0.02, 4.22, 18.04], [6.31, 2.12, 7.8], [6.3, 0.01, 7.67], [4.2, 2.11, 7.67], [4.2, 2.11, 9.69], [6.31, 8.41, 9.69], [4.2, 0.01, 9.86], [6.31, 2.11, 11.96], [6.3, 0.01, 11.89], [4.2, 2.11, 11.89], [4.31, 2.11, 14.05], [6.31, 0.1, 14.05], [4.21, 0.01, 14.02], [6.31, 2.11, 16.1], [6.31, 8.42, 16.19], [4.2, 2.11, 16.18], [3.92, 2.11, 18.44], [6.32, 8.13, 18.43], [4.2, 8.41, 18.04], [6.31, 6.32, 7.8], [6.3, 4.21, 7.67], [4.2, 6.32, 7.67], [4.2, 6.32, 9.69], [6.31, 4.2, 9.69], [4.2, 4.21, 9.86], [6.31, 6.32, 11.96], [6.3, 4.22, 11.89], [4.2, 6.32, 11.89], [4.12, 6.31, 13.96], [6.31, 4.1, 14.05], [4.21, 4.21, 14.02], [6.31, 6.31, 16.23], [6.31, 4.22, 16.19], [4.22, 6.32, 16.04], [4.12, 6.31, 18.12], [6.32, 4.5, 18.44], [4.2, 4.22, 18.04], [6.33, 4.9, 30.73], [4.93, 6.3, 28.7], [6.33, 4.9, 26.68], [4.92, 6.3, 24.67], [6.33, 4.91, 22.71], [4.99, 6.3, 20.65], [0.72, 4.9, 30.73], [7.73, 6.3, 28.7], [0.72, 4.9, 26.68], [7.74, 6.3, 24.67], [0.74, 4.92, 22.62], [7.64, 6.3, 20.65], [3.52, 4.9, 30.73], [2.12, 6.3, 28.7], [3.53, 4.9, 26.68], [2.12, 6.3, 24.65], [3.5, 4.92, 22.62], [2.1, 6.31, 20.24], [6.33, 2.09, 30.73], [4.93, 3.5, 28.7], [6.33, 2.1, 26.68], [4.92, 3.51, 24.68], [6.33, 2.09, 22.69], [4.94, 3.47, 20.74], [0.72, 2.09, 30.73], [7.73, 3.5, 28.7], [0.72, 2.1, 26.68], [7.74, 3.51, 24.67], [0.73, 2.1, 22.71], [7.71, 3.48, 20.74], [3.52, 2.09, 30.73], [2.12, 3.5, 28.7], [3.53, 2.1, 26.68], [2.12, 3.51, 24.67], [3.51, 2.1, 22.71], [2.12, 3.42, 20.65], [6.33, 7.7, 30.73], [4.93, 0.69, 28.7], [6.33, 7.71, 26.68], [4.92, 0.68, 24.67], [6.33, 7.69, 22.71], [4.94, 0.7, 20.74], [0.72, 7.7, 30.73], [7.73, 0.69, 28.7], [0.72, 7.71, 26.68], [7.74, 0.68, 24.67], [0.74, 7.69, 22.62], [7.71, 0.7, 20.74], [3.52, 7.7, 30.73], [2.12, 0.69, 28.7], [3.53, 7.71, 26.68], [2.12, 0.68, 24.67], [3.5, 7.69, 22.62], [2.12, 0.77, 20.66]], "relaxed_positions_A": [[2.1, 2.12, 7.8], [2.1, 0.01, 7.67], [8.41, 2.11, 7.67], [8.41, 2.11, 9.69], [2.1, 8.41, 9.69], [8.41, 0.01, 9.86], [2.1, 2.11, 11.96], [2.09, 0.01, 11.89], [8.41, 2.11, 11.89], [8.39, 2.11, 14.03], [2.1, 8.44, 13.96], [8.41, 0.01, 14.02], [2.1, 2.11, 16.09], [2.1, 0.0, 16.02], [-0.0, 2.11, 16.14], [0.1, 2.11, 18.36], [2.1, 8.36, 18.11], [0.01, 8.41, 17.96], [2.1, 6.32, 7.8], [2.1, 4.21, 7.67], [8.41, 6.32, 7.67], [8.41, 6.32, 9.69], [2.1, 4.2, 9.69], [8.41, 4.21, 9.86], [2.1, 6.32, 11.96], [2.09, 4.22, 11.89], [8.41, 6.32, 11.89], [-0.03, 6.32, 13.96], [2.1, 4.19, 13.96], [8.41, 4.21, 14.02], [2.1, 6.32, 16.0], [2.1, 4.21, 16.02], [8.41, 6.32, 16.03], [0.05, 6.32, 18.11], [2.1, 4.27, 18.11], [0.01, 4.23, 17.96], [6.31, 2.12, 7.8], [6.3, 0.01, 7.67], [4.2, 2.11, 7.67], [4.2, 2.11, 9.69], [6.31, 8.41, 9.69], [4.2, 0.01, 9.86], [6.31, 2.11, 11.96], [6.3, 0.01, 11.89], [4.2, 2.11, 11.89], [4.22, 2.11, 14.03], [6.31, 0.02, 14.03], [4.21, 0.01, 14.02], [6.31, 2.11, 16.19], [6.31, 8.42, 16.14], [4.2, 2.11, 16.14], [4.1, 2.11, 18.36], [6.31, 8.32, 18.36], [4.19, 8.41, 17.96], [6.31, 6.32, 7.8], [6.3, 4.21, 7.67], [4.2, 6.32, 7.67], [4.2, 6.32, 9.69], [6.31, 4.2, 9.69], [4.2, 4.21, 9.86], [6.31, 6.32, 11.96], [6.3, 4.22, 11.89], [4.2, 6.32, 11.89], [4.23, 6.32, 13.96], [6.31, 4.19, 14.03], [4.21, 4.21, 14.02], [6.31, 6.32, 16.09], [6.31, 4.22, 16.14], [4.2, 6.32, 16.03], [4.14, 6.32, 18.11], [6.31, 4.31, 18.36], [4.19, 4.23, 17.96], [6.31, 4.91, 30.64], [4.91, 6.31, 28.6], [6.31, 4.91, 26.58], [4.9, 6.31, 24.6], [6.31, 4.9, 22.68], [4.98, 6.31, 20.68], [0.7, 4.91, 30.64], [7.71, 6.31, 28.6], [0.7, 4.91, 26.58], [7.72, 6.31, 24.6], [0.72, 4.92, 22.58], [7.64, 6.31, 20.68], [3.51, 4.91, 30.64], [2.1, 6.31, 28.6], [3.51, 4.91, 26.58], [2.1, 6.31, 24.55], [3.49, 4.92, 22.58], [2.1, 6.32, 20.18], [6.31, 2.1, 30.64], [4.91, 3.5, 28.6], [6.31, 2.1, 26.58], [4.9, 3.52, 24.61], [6.31, 2.1, 22.68], [4.93, 3.49, 20.73], [0.7, 2.1, 30.64], [7.71, 3.5, 28.6], [0.7, 2.1, 26.58], [7.73, 3.52, 24.61], [0.7, 2.1, 22.68], [7.69, 3.49, 20.73], [3.51, 2.1, 30.64], [2.1, 3.5, 28.6], [3.51, 2.1, 26.58], [2.1, 3.51, 24.6], [3.51, 2.1, 22.68], [2.11, 3.43, 20.68], [6.31, 7.71, 30.64], [4.91, 0.7, 28.6], [6.31, 7.71, 26.58], [4.9, 0.69, 24.61], [6.31, 7.72, 22.68], [4.93, 0.72, 20.73], [0.7, 7.71, 30.64], [7.71, 0.7, 28.6], [0.7, 7.71, 26.58], [7.73, 0.69, 24.61], [0.72, 7.7, 22.58], [7.69, 0.72, 20.72], [3.51, 7.71, 30.64], [2.1, 0.7, 28.6], [3.51, 7.71, 26.58], [2.1, 0.69, 24.6], [3.49, 7.7, 22.58], [2.11, 0.77, 20.68]], "largest_force_eV_per_A": 0.039}, "run_times": ["structure search with the learned potential PET-MAD and D3 (126 atoms): 146 s on 16 vCPUs (Intel Xeon).", "r²SCAN+rVV10 relaxation of a slab in our DFT code, 3 runs (54 to 126 atoms): 54 to 170 s each on 16 vCPUs (AMD EPYC).", "r²SCAN+rVV10 single point of a slab in our DFT code, 3 runs (54 to 126 atoms): 21 to 137 s each on 16 vCPUs (AMD EPYC, Intel Xeon)."]}